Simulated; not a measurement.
{"formula": "Mn2Al3Si2", "space_group": "Cm", "property": "magnetic ground state among collinear orders", "method": {"name": "r²SCAN", "program": "dft", "known_error": "On metals of V to Ni other than oxides and halides in our tests, it told rightly whether a magnet has a net moment or is an antiferromagnet in 82 of 96, made strong magnets' net moments 14% too large on average, and gave moments to 13 of 22 that have no magnetic order. Its competing phases and elements may have used one too. Put on one zero, their energies agreed within 0.13 meV per atom in nine of ten, but about one magnetic run in fifty ended in another state."}, "notes": ["The moments are spins alone, and a site's is that within a sphere whose radius is about 0.4 of its atom's shortest bond.", "A label such as Mn1 counts that element's sites, in the structure's order."], "caution": "Some of these results are doubtful; see the notes after them.", "values": {"magnetic_order": "antiferromagnetic", "kind_of_order_is_decided_in_this_method": true, "net_moment_μB_per_formula_unit": 0.0, "site_moments_μB": {"Mn1": [0.92, -0.92], "Mn2": [0.67, -0.67]}, "list_of_orders": [{"order": "spins opposed in all of the Mn1–Mn2 pairs at 2.87 Å, all of the Mn1–Mn1 pairs at 3.01 Å, half of the Mn1–Mn2 pairs at 6.59 Å and none at 6.63 Å (0.6 μB on Mn)", "energy_meV_per_magnetic_atom": -4.9}, {"order": "the ground state's order (spins opposed in all of the Mn1–Mn2 pairs at 2.87 Å, all of the Mn1–Mn1 pairs at 3.01 Å, half of the Mn1–Mn2 pairs at 6.59 Å and all at 6.63 Å)", "energy_meV_per_magnetic_atom": -4.8}, {"order": "spins opposed in all of the Mn1–Mn1 pairs at 3.01 Å (0.5 μB on only half of the Mn)", "energy_meV_per_magnetic_atom": -0.5}, {"order": "no moments", "energy_meV_per_magnetic_atom": 0}]}, "structure": {"cell": {"a": 8.225, "b": 3.015, "c": 8.224, "beta": 115.28}, "sites": [["Mn", "2a", 0, 0, 0], ["Mn", "2a", 0.2867, 0, 0.3581], ["Al", "2a", 0.0542, 0, 0.501], ["Al", "2a", 0.2314, 0, 0.8737], ["Al", "2a", 0.4214, 0, 0.7005], ["Si", "2a", 0.5326, 0, 0.2431], ["Si", "2a", 0.7586, 0, 0.127]], "relaxed_in": "r²SCAN", "starting_structure": "a calculated one from the Alexandria database"}, "ground_state": {"method": "r²SCAN", "program": "dft", "energy_above_hull_meV_per_atom": 130}, "notes_on_the_results": {"notes": ["By their coarse meshes of k-points, the list's energies can be several meV off.", "Spins are opposed in all of the Mn1–Mn2 pairs at 2.88 Å and in all of the Mn1–Mn1 pairs at 3.02 Å. DFT often gives a metal weak moments that the real one lacks, so this one's may not be real.", "This is the lowest state found from 21 collinear starts. The list's distances and energies, per Mn, are from rougher runs with fewer k-points, on the structure relaxed from parallel spins. With the two compared states relaxed and with the full k-points, this state lies 6.9 meV per Mn below the state without moments. The order that is lowest in the list has no final run to set against this one, so the pattern of the opposed spins is in doubt. The list leaves out further states, from −0.5 up."]}}